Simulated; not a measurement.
{"formula": "Cd2Br3Cl", "space_group": "Pm", "property": "Bader charges", "method": {"name": "r²SCAN+rVV10, with Bader's analysis of the density", "program": "our DFT code", "known_error": "In our tests on over 100 crystals, our DFT code's and VASP's mean charges of an element differed by 0.01 e in the median, and by about 0.3 e at most, in perchlorates, where our DFT code's match a calculation with all the electrons."}, "notes": ["A Bader charge is not an oxidation state: in a salt it's usually smaller, and in an alloy it also counts how the atoms share the space.", "Our own script averages the atoms' charges, and gives any maximum of the density on a bond between two like atoms of a non-metal or metalloid to those atoms.", "The remaining notes are on the crystal's structure and ground state.", "The gap of a halide in r²SCAN+rVV10 is typically 25 to 35% too narrow, by our tests."], "structure": {"cell": {"a": 6.824, "b": 3.946, "c": 6.606, "beta": 110.02}, "sites": [["Cd", "1a", 0, 0, 0], ["Cd", "1b", 0.4959, 0.5, 0.9986], ["Br", "1a", 0.247, 0, 0.7434], ["Br", "1a", 0.7487, 0, 0.2522], ["Br", "1b", 0.7468, 0.5, 0.7459], ["Cl", "1b", 0.2395, 0.5, 0.2255]], "relaxed_in": "r²SCAN+rVV10", "starting_structure": "a calculated one from the Open Quantum Materials Database"}, "values": {"mean_charges_e": {"Cd": 1.11, "Br": -0.53, "Cl": -0.62}, "mean_basin_volumes_Å3": {"Cd": 16.6, "Br": 34.3, "Cl": 30.3}}, "ground_state": {"method": "r²SCAN+rVV10", "program": "our DFT code", "energy_above_hull_meV_per_atom": 3, "magnetic_order": "none"}, "run_times": {"this_property": ["Our DFT code, r²SCAN+rVV10 single point with Bader charges (6 atoms, 240 k-points): 29 s on 4 vCPUs (Intel Xeon)."]}}